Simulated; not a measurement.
{"material": "amorphous ZrO₂", "defect": "La in place of Zr", "method": "These results are calculated by density functional theory, in the hybrid HSE06 unless a key names another functional. The film is modelled by 6 periodic cells, with no surface, which were chosen from 12 for a low energy and a wide gap. First the learned potential PET-MAD-S 1.6 quenched them from the melt at about 70 K/ps, with springs to keep hot anions from pairing. r²SCAN then aged each by keeping whichever of over 100 local disturbances lowered it, and r²SCAN+rVV10 relaxed it to zero stress. Plain r²SCAN then relaxed its atoms once more. Each site is a random Zr atom of a cell. The film only relaxes about the defect, and isn't melted or annealed with it, so an impurity that was there during growth may be bonded otherwise. Our plane-wave PAW DFT code relaxed each charge at fixed volume and spin, first in r²SCAN (500 eV) from distorted starts and from the neighbouring charges' structures, and then in HSE06 (450 eV) from the best of those, at Γ. Spin–orbit coupling and zero-point motion are left out. Charged cells have Kumagai and Oba's correction, and vertical levels that of Gake et al., both in our own code, with the film's dielectric constants from perturbation theory in r²SCAN, at Γ in one to three of its cells. A carrier that is trapped away from the defect gets a point charge of its own, even in a neutral cell. Where such a neutral has one pair and no spin, the defect's point charge is shifted by the dipole of the ions' moves. With a distant carrier the correction is rough, and can be off by more than the error stated below.", "known_error": "In our tests, mostly on vacancies, H and main-group guests in oxides and nitrides, a site's thermodynamic level in HSE06 moved by 0.05 eV in VASP at the same structures (root mean square), by 0.2 in a cell four times as large, and by 0.2 with 60% more starts, which moved a mean of six sites by 0.1. Most hardly moved, and a few by 1 eV or more. Those starts moved HSE06's vertical levels by 0.4 eV, and formation energies in both HSE06 and r²SCAN by 0.2, apart from two sites in Si₃N₄. Where we compared them, HSE06's gaps of such cells lay from about 1.5 eV under measured ones (SiO₂ and AlN) to about 1 over (Nb₂O₅), so whether a level near an edge is in a real film's gap isn't settled.", "check_against_measurements": "In HSE06, eleven vertical levels in amorphous oxides were 0.9 eV from measured absorption, photoemission and detrapping energies (root mean square), which misses our bar of 0.6, though an absorption also has the attraction that these leave out. The error in a change was 1.2 eV, against 2.1 for predicting none. HSE06's thermodynamic levels in two silicate glasses failed against redox potentials in melts: under 80% of pairs were in order, and changes were worse than predicting none. A melt compensates each charge and these cells don't, and the errors follow the defect's charge, by about 1 eV for each unit.", "definitions": "A level is the Fermi level at which two relaxed charges are equal in energy, whatever barrier lies between them. A vertical level keeps the atoms of its first charge, and has no attraction between electron and hole. Each method's edges are its own highest filled and lowest empty levels of the same cell with nothing added. They can be tail states, and they and the film's own traps can lie on the miscoordinated atoms that a fast quench leaves. U is the level at which a charge gains an electron less that at which it loses one. It is given only at sites where every carrier is on or beside the defect, and the spin on the La changes in both steps with no bond between anions made or broken, so its mean needn't be the difference of the mean levels. A carrier counts as spread if under about half of it lies in a sphere of 15 atoms' volume. So small a cell can't hold a shallow, hydrogen-like state. A state with no unpaired electron is spin-restricted. Each method has its own state of each charge, which is the lowest that it found before any correction, except that one with a spread carrier has to be 0.7 eV lower to count, and one with a carrier trapped elsewhere 0.5 eV. Charges that weren't tried can be lower, as the film itself can trap further carriers. A bond is any contact within 0.45 Å of the covalent radii's sum that no third atom bridges at over 80°. But two cations, or two anions, that have two N or O neighbours in common count as bonded only if they share a filled orbital near the gap. Formation energies have the Fermi level at the method's own valence edge, and exchange atoms with double hcp La and ω-Zr. They leave out what the glass itself gained, where undoing the defect shows a gain. If the La held all the change, its formal valence would be the charge plus 4.", "charges_tried": ["0", "−1"], "sites": 6, "levels": [{"charges": "0/−1", "above_valence_edge_in_hse06_ev": {"mean": 1.03, "standard_deviation": 0.24, "sites": 6}, "below_conduction_edge_in_hse06_ev": {"mean": 4.17, "standard_deviation": 0.31, "sites": 6}, "above_valence_edge_by_site_in_hse06_ev": [1.41, 0.86, 1.01, 1.24, 0.91, 0.78], "above_valence_edge_where_all_carriers_are_on_or_beside_the_defect_in_hse06_ev": {"mean": 0.96, "standard_deviation": 0.18, "sites": 5}, "above_valence_edge_in_r2scan_ev": {"mean": 0.36, "standard_deviation": 0.16, "sites": 6}, "notes_on_hse06": ["At 5 of the 6 sites the spin changes on the atoms beside the La, and hardly on the La itself.", "At 1 of the 6 sites a carrier lies mainly on the film's atoms beyond the defect's first neighbours at charge 0, in a trap that the film has anyway or that the defect made."]}], "vertical_levels": [{"from_charge": "0", "to_charge": "−1", "above_valence_edge_in_hse06_ev": {"mean": 2.67, "standard_deviation": 0.2, "sites": 5}, "below_conduction_edge_in_hse06_ev": {"mean": 2.52, "standard_deviation": 0.32, "sites": 5}, "above_valence_edge_by_site_in_hse06_ev": [null, 2.58, 2.83, 2.91, 2.61, 2.43], "notes_on_hse06": ["At 1 of the 6 sites there is no value, as a carrier lay away from the defect, the orbital nearest the gap wasn't the defect's, the changed state wasn't found on it, or a calculation failed. Any mean leaves such sites out."]}, {"from_charge": "−1", "to_charge": "0", "above_valence_edge_in_hse06_ev": {"mean": 0.05, "sites": 1}, "below_conduction_edge_in_hse06_ev": {"mean": 4.93, "sites": 1}, "above_valence_edge_by_site_in_hse06_ev": [null, null, null, 0.05, null, null], "notes_on_hse06": ["At 5 of the 6 sites there is no value, as a carrier lay away from the defect, the orbital nearest the gap wasn't the defect's, the changed state wasn't found on it, or a calculation failed. Any mean leaves such sites out."]}], "states_in_hse06": [{"charge": "0", "sites_by_where_its_carriers_lie": {"on or beside the defect": 5, "some trapped elsewhere in the film": 1}, "sites_where_it_is_the_lowest_of_the_charges_tried_somewhere_in_the_gap": 6, "sites_by_unpaired_electrons": {"1": 6}, "sites_by_element_with_most_spin": {"O": 6}, "the_guests_spin_and_bonds_are_of": "the 5 of these sites with no carrier elsewhere", "spin_on_the_added_La_where_the_state_has_unpaired_electrons": {"mean": 0.01, "standard_deviation": 0.01, "sites": 5}, "bonds_of_the_added_La": {"O": {"mean_number": 7.6, "mean_length_angstrom": 2.48}}, "formation_energy_in_r2scan_ev": {"mean": 3.17, "standard_deviation": 0.44, "sites": 6}}, {"charge": "−1", "sites_where_it_is_the_lowest_of_the_charges_tried_somewhere_in_the_gap": 6, "sites_by_unpaired_electrons": {"0": 6}, "bonds_of_the_added_La": {"O": {"mean_number": 7.7, "mean_length_angstrom": 2.48}}, "formation_energy_in_r2scan_ev": {"mean": 3.52, "standard_deviation": 0.41, "sites": 6}}], "film": {"cells": 6, "atoms_in_a_cell": {"O": 72, "Zr": 36}, "atoms_of_all_its_cells_by_number_of_bonds_in_r2scan": {"O": {"2": 12, "3": 262, "4": 156, "5": 2}, "Zr": {"5": 6, "6": 79, "7": 109, "8": 21, "9": 1}}, "density_in_r2scan_rvv10_g_per_cm3": 5.51, "static_dielectric_constant_in_r2scan": 21.55, "electronic_dielectric_constant_in_r2scan": 4.72, "gap_in_hse06_ev": 5.21, "gap_in_r2scan_ev": 4.05, "cells_found_to_trap_one_hole_stably_with_nothing_added_in_hse06": "6 of 6", "level_of_that_hole_above_valence_edge_in_hse06_ev": {"mean": 0.97, "standard_deviation": 0.06, "sites": 6}, "cells_found_to_trap_one_electron_stably_with_nothing_added_in_hse06": "6 of 6", "level_of_that_electron_above_valence_edge_in_hse06_ev": {"mean": 4.61, "standard_deviation": 0.12, "sites": 6}}, "run_times": ["a batch of r²SCAN relaxations in our DFT code, 55 runs (108 atoms): 10 to 431 s each on 16 vCPUs (AMD EPYC, Intel Xeon).", "a batch of HSE06 relaxations in our DFT code, 30 runs (108 atoms): 39 to 1,304 s each on 16 vCPUs (AMD EPYC).", "a batch of HSE06 single points in our DFT code, 5 runs (108 atoms): 35 to 117 s each on 16 vCPUs (AMD EPYC).", "a further HSE06 relaxation in our DFT code, 2 runs (108 atoms): 170 to 475 s each on 16 vCPUs (Intel Xeon).", "a further HSE06 relaxation in our DFT code: 201 s on 8 vCPUs (Intel Xeon).", "a further HSE06 single point in our DFT code (108 atoms): 142 s on 8 vCPUs (Intel Xeon)."]}